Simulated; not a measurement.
{"formula": "ZrSe3", "space_group": "P2_1/m", "property": "relaxed structure and ground state", "method": {"name": "MS2", "program": "VASP 6.6.1", "in_general": "The crystal is relaxed with density functional theory in VASP, a plane-wave PAW code, using MS2, a meta-GGA functional, with spin. DFT starts from a learned potential's guess (PET-MAD or PET-OMat) where that lies near the starting structure, and from the starting structure too where the guess goes far. A few collinear magnetic orders are tried wherever a moment survives, and the relaxation keeps the starting symmetry unless such an order lowers it. All this is at 0 K, for perfectly ordered crystals, without zero-point energy, spin–orbit coupling, a Hubbard U or long-range dispersion forces. VASP gives the energies, forces and stresses, and our own optimiser moves the atoms and the cell, with the stress corrected for the finite cutoff. In our tests, runs on one structure settled in states up to 0.17 eV per atom apart, and volumes were up to 8% too small."}, "structure": {"cell": {"a": 5.41, "b": 3.762, "c": 9.8, "beta": 97.59}, "sites": [["Zr", "2e", 0.2134, 0.25, 0.3467], ["Se", "2e", 0.0456, 0.25, 0.8194], ["Se", "2e", 0.6089, 0.25, 0.8203], ["Se", "2e", 0.7376, 0.25, 0.4484]], "relaxed_in": "MS2", "starting_structure": "a measured one from the Crystallography Open Database", "before_relaxation": {"space_group": "P2_1/m", "cell": {"a": 5.41, "b": 3.77, "c": 9.45, "beta": 97.5}, "sites": [["Zr", "2e", 0.215, 0.25, 0.343], ["Se", "2e", 0.045, 0.25, 0.825], ["Se", "2e", 0.612, 0.25, 0.831], ["Se", "2e", 0.736, 0.25, 0.447]]}}, "values": {"volume_Å3_per_atom": 24.72, "density_g_per_cm3": 5.51, "formation_energy_eV_per_atom": -1.166, "band_gap_eV": 0.62, "least_direct_gap_eV": 0.84, "magnetic_order": "none"}, "measured": ["Measured at an unlisted temperature: a = 5.410 Å, b = 3.770 Å, c = 9.450 Å and β = 97.50° (Naturwissenschaften 45, 416, 1958; COD 1538873). The relaxed volume is 3.5% larger. In the measured cell, the relaxed fractional coordinates put every atom within 0.10 Å of its measured place."], "notes_on_the_results": {"notes": ["Relaxed ZrSe₃: space group P2_1/m, 8 atoms in the primitive cell, 24.72 Å³ per atom, 5.51 g/cm³", "Neighbours: Zr has 8 Se (2 at 2.74, 4 at 2.75 and 2 at 2.88 Å). Se1 has 1 Se at 2.36 Å and 2 Zr at 2.75 Å. Se2 has 1 Se at 2.36 Å and 2 Zr at 2.75 Å. Se3 has 4 Zr (2 at 2.74 and 2 at 2.88 Å). The shortest Zr–Zr distance is 3.76 Å.", "The strongest bonds, judged by their lengths, form layers, and the shortest contact between those is Se–Se at 4.09 Å.", "Formation energy: −1.166 eV per atom, from hcp Zr (space group P6_3/mmc) and trigonal Se (space group P3_121).", "Magnetism: no moments survive from a start with parallel spins.", "Band gap (MS2): 0.62 eV, indirect, from Γ to the zone-boundary point k = (0.5, 0, −0.5). The least direct gap is 0.84 eV, at the zone-boundary point k = (0, 0, 0.5). Here k is in the reciprocal axes of the conventional cell."]}, "run_times": {"this_calculation": ["VASP, MS2 single point, 2 runs (8 atoms): 2.1 min (24 k-points, spin-polarised, light settings) and 2.5 min (128 k-points) on 4 vCPUs.", "The learned potential PET-OMat, finite-difference Hessian to precondition DFT's relaxation, 2 runs (8 atoms): 10 to 13 s each on 4 vCPUs (AMD EPYC).", "VASP, MS2 relaxation, 2 runs (8 atoms): 3.3 min (48 k-points, 5 steps) and 3.5 min (120 k-points, 3 steps) on 16 vCPUs (AMD EPYC).", "VASP, MS2 single point with band energies (8 atoms, 120 k-points, bands at 275 k-points): 6.9 min on 16 vCPUs (AMD EPYC).", "Together these used 4.0 vCPU-hours."]}}